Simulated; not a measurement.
{"formula": "RhHg2", "space_group": "P4/mmm", "property": "optical response and colour of a metal", "method": {"name": "r²SCAN", "program": "dft", "known_error": "In our tests on 21 metals, its reflectance near 633 nm missed the measured one by 4 percentage points in the median, but by 19 to 28 in copper, TiN and AuAl₂, and in an earlier test by 38 in VN."}, "notes": ["The spectrum is that of independent particles, without local fields or spin–orbit coupling. The free electrons' damping isn't calculated, but taken as 0.1 eV. The transitions between bands are smeared by 0.1 eV, and their lifetimes, which would smooth peaks and dips, are left out.", "A reflectance is a flat surface's at normal incidence, and the colour is that of its mirror reflection in daylight. They and ε are means over polarisations. The film is free-standing and has that mean ε, and the sunlight is AM1.5G. The sphere is far smaller than the wavelength, and a value for a range is a mean over photon energy. The dip is the lowest clear local minimum from 390 to 750 nm, and its place is only rough.", "The lowest plasmon is taken as the first energy at which ε₁ rises through zero with an ε₂ under 2, or under 5 if that zero is sharp."], "structure": {"cell": {"a": 4.585, "c": 3.03}, "sites": [["Rh", "1a", 0, 0, 0], ["Hg", "2e", 0, 0.5, 0.5]], "relaxed_in": "r²SCAN", "starting_structure": "a measured one from the Crystallography Open Database"}, "values": {"unscreened_plasma_energy_of_free_electrons_eV": 5.3, "least_unscreened_plasma_energy_over_polarisations_eV": 4.75, "polarisation_of_plasmon_and_onset": "across c", "lowest_plasmon_eV": null, "interband_onset_eV": null, "reflectance_percent": {"450 nm": 33, "550 nm": 40, "633 nm": 49, "650 nm": 51}, "permittivity_at_633_nm": {"ε1": -1.8, "ε2": 7.2}, "dip_in_reflectance": {"wavelength_nm": 440, "reflectance_percent": 32}, "interband_ε2": {"0.5 eV": 73, "0.75 eV": 27, "1 eV": 12, "1.25 eV": 8.9, "1.5 eV": 8.3, "2 eV": 6.7, "3 eV": 8.9, "5 eV": 8.4}, "plasmonic_quality_−ε1/ε2_at_633_nm": 0.25, "colour_CIELAB": {"L*": 70, "a*": 6, "b*": 10, "C*": 12}, "sunlight_absorbed_by_an_opaque_piece_percent": 42, "daylight_through_a_10_nm_film_percent": 52, "width_of_hyperbolic_range_eV": 0.0, "absorption_of_a_small_sphere_in_water_um2_per_um3": {"400 to 700 nm": 25, "700 to 1350 nm": 8.3}, "mean_interband_ε2_from_800_to_2500_nm": 21}, "ground_state": {"method": "r²SCAN", "program": "dft", "energy_above_hull_meV_per_atom": 9, "magnetic_order": "none"}, "notes_on_the_results": {"notes": ["The DFT code found the electrons' ground state again for the spectrum, with its own PAW datasets, at the structure that an earlier build had relaxed. The spectrum's ε₁ includes, at each photon energy, the part from the empty bands above those that are summed, and from the atoms' cores where their datasets allow that.", "The free electrons' plasma energy is 5.30 eV (5.6 across c and 4.8 along c). The plasmon is given for light polarised across c, where the crystal conducts best. That polarisation's ε₁ first rises through zero at 2.47 eV, but with an ε₂ of 5.4 that is too damped to count as a plasmon. That polarisation has no plasmon up to 24 eV.", "Up to 8 eV, the mean ε₂ of the transitions between bands has local peaks of 89 at 0.4 eV and 11 at 3.7 eV. For light polarised across c, the ε₂ of the transitions between bands is already over 1 at 0.3 eV, the lowest energy that is looked at, so no onset is given.", "At 633 nm, by axis, ε is −5.1 + 6.5i across c and 4.9 + 8.7i along c. Depending on the polarisation, it reflects 57% across c and 34% along c, a contrast of 24 points by the unrounded values.", "Between 0.5 and 5 eV, a small sphere of it in water absorbs with its most prominent peak at 2.23 eV, where its cross-section for each volume is 31 μm² per μm³ and ε is −2.2 + 5.6i for the polarisation that absorbs most. By 5 eV that cross-section has risen further, to 55. The sphere's plasmon needs ε₁ near −3.5 and a small ε₂.", "From 3.95 eV to 5.10 eV, ε₁ is negative for one polarisation and positive for another, and that is the widest of several such stretches. But to count as hyperbolic it has to be larger in size than ε₂ in both, and no such range is 0.05 eV wide. Within that stretch it comes nearest at 4.56 eV, where ε is 1.0 + 8.7i across c and −1.5 + 13i along c."]}, "run_times": {"this_property": ["r²SCAN single point with independent-particle optics (3 atoms, 882 k-points, 25 empty bands, k·p interpolation between 441 of the k-points): 30 s on 16 vCPUs (Intel Xeon)."]}}